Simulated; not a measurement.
{"formula": "CaGeO3", "space_group": "I4_1/a", "property": "doping limits", "method": {"name": "r²SCAN supercells of the charged native defects, at one k-point, corrected for their size, and set against HSE06's band edges", "program": "VASP 6.6.1, with our DFT code for the band edges and the permittivity, and pydefect 0.10.1 for the correction", "known_error": "Where two crystals' limits differed by 0.75 eV or more, the one with the lower value had reached the higher measured carrier density in 26 of 26 p-type pairs, mostly against three oxides, and 36 of 47 n-type ones, and in wide gaps the limits can be too hopeful by 0.7 eV or more."}, "notes": ["A limit is the Fermi level at which the first of these native defects costs nothing, and says nothing of whether a dopant dissolves or is shallow.", "The remaining notes are on the crystal's structure and ground state.", "The measured crystal that matches it was made under high pressure, and may be only metastable at normal pressure.", "The gap in r²SCAN is typically 20 to 30% too narrow, by our tests."], "caution": "Some of these results are doubtful; see the notes after them.", "values": {"host_band_gap_eV": 4.58, "p_type_limit_above_valence_band_eV": 1.91, "n_type_limit_below_conduction_band_eV": 0.24, "growth_for_these_limits": "the best for each doping"}, "structure": {"origin_choice": 2, "cell": {"a": 12.519, "c": 12.363}, "sites": [["Ca", "8c", 0, 0, 0], ["Ca", "8e", 0, 0.25, 0.373], ["Ca", "16f", 0.1244, 0.0034, 0.2473], ["Ge", "4a", 0, 0.25, 0.125], ["Ge", "4b", 0, 0.25, 0.625], ["Ge", "8d", 0, 0, 0.5], ["Ge", "16f", 0.1266, 0.0148, 0.7429], ["O", "16f", 0.0305, 0.0666, 0.8292], ["O", "16f", 0.0406, 0.1468, 0.5346], ["O", "16f", 0.0423, 0.4569, 0.3606], ["O", "16f", 0.0677, 0.3332, 0.0331], ["O", "16f", 0.1391, 0.4739, 0.5563], ["O", "16f", 0.1717, 0.0384, 0.0503]], "relaxed_in": "r²SCAN", "starting_structure": "a measured one from the Crystallography Open Database"}, "ground_state": {"method": "r²SCAN", "program": "our DFT code", "energy_above_hull_meV_per_atom": 0, "magnetic_order": "none"}, "notes_on_the_results": {"notes": ["The limits are from vacancies of Ca, Ge and O; the vacancy of a whole GeO₄ ion; interstitial Ca, Ge and O; the antisites O on Ca, O on Ge, Ca on O, Ge on O, Ge on Ca and Ca on Ge. Of the sites of Ge and O, only three each were calculated. Net charges are in brackets, with any spin. With its electrons paired, each is taken at its usual charges, or, if it has none, at growing charges of both signs, up to one that is too great for it, and beyond 4 only as far as its ions' full charges lead. Unpaired electrons are tried where one of those states has a level for them. A listed state needn't be the defect's stable one anywhere in the gap, and at a high charge may include carriers that the host traps beside it. No molecular ion was calculated as an interstitial. The supercell has 80 atoms, and its images lie 10.8 Å apart. There, at one mean-value k-point, away from Γ, VASP relaxed 159 defect structures with PBEsol, and then, with r²SCAN, each defect's best at each charge that it held. A relaxation stops, often at its first step in the second functional, once it is predicted to gain under 4 meV more in the first or 8 meV in the second, and that gain is counted. One that runs out of steps may have up to 50 meV left. The size correction (after Kumagai and Oba) uses a static permittivity of 10.0 to 10.4 by axis.", "Aligned by the mean electrostatic potential, HSE06's valence-band top lies 0.81 eV below r²SCAN's, and its conduction-band bottom 0.34 eV above r²SCAN's, whose gap is 3.42 eV with the supercell's settings. The chemical potentials are bounded by the crystal's competing phases, calculated in our DFT code with r²SCAN at 0 K, and by O₂ at 1000 K and 1 bar, with free energies from CODATA and the NIST-JANAF tables. Any lower form of its own formula is ignored.", "p-type limit: 1.91 eV, counted from the valence-band top into the gap. With the Fermi level there, Ge on Ca (2+) costs nothing. This is in the growth that favours p-type doping most, with chemical potentials, counted from the elements at 0 K, of −5.85 eV for Ca, −3.53 eV for Ge and −1.10 eV for O, in equilibrium with O₂ gas at 1000 K and 1 bar and solid Ca₂GeO₄ from the Materials Project.", "In that growth, with the Fermi level at the valence-band top, the formation energies, in the order in which the donors would pin it, are −3.82 eV for Ge on Ca (2+), −2.21 eV for the O vacancy (2+), −4.18 eV for the GeO₄ vacancy (4+), −2.00 eV for interstitial Ge (4+), −1.96 eV for Ca on O (4+), −2.23 eV for Ge on O (6+), −1.04 eV for Ge on O (4+), −0.94 eV for Ge on O (5+, spin 1/2), 0.45 eV for Ca on O (3+, spin 1/2), 0.49 eV for interstitial Ge (3+, spin 1/2), 0.64 eV for interstitial Ca (2+), 1.97 eV for Ge on O (3+, spin 1/2), 3.02 eV for O on Ge (3+, spin 1/2), 2.28 eV for interstitial Ge (2+), 2.74 eV for Ca on O (2+), 3.53 eV for O on Ge (2+, spin 1), 3.80 eV for Ge on O (2+), 4.98 eV for O on Ca (2+, spin 1), 5.16 eV for O on Ge (+, spin 1/2) and 5.58 eV for O on Ca (+, spin 1/2). Where a defect costs more at a greater charge, by these energies it never takes that charge with the Fermi level in the gap. Ge on Ca (2+) has 6 O at 1.91 to 1.98 Å, where Ca had 6 O at 2.29 Å.", "n-type limit: 0.24 eV, counted from the conduction-band bottom into the gap. With the Fermi level there, Ca on Ge (2−) costs nothing. This is in the growth that favours n-type doping most, with chemical potentials, counted from the elements at 0 K, of −4.28 eV for Ca, 0.00 eV for Ge and −2.80 eV for O, in equilibrium with elemental Ge and solid CaGe₂O₅ from the Materials Project.", "In that growth, with the Fermi level at the conduction-band bottom, the formation energies, in the order in which the acceptors would pin it, are −0.47 eV for Ca on Ge (2−), 0.49 eV for the Ge vacancy (4−), 0.26 eV for the Ca vacancy (2−), 2.38 eV for the Ge vacancy (3−, spin 1/2), 3.18 eV for O on Ca (4−), 1.62 eV for interstitial O (2−), 4.61 eV for O on Ge (4−), 4.00 eV for O on Ca (3−, spin 1/2), 8.43 eV for O on Ge (6−), 5.83 eV for Ge on O (4−), 7.94 eV for O on Ge (5−, spin 1/2), 5.33 eV for O on Ge (3−, spin 1/2), 5.48 eV for Ge on O (3−, spin 1/2), 7.68 eV for Ca on O (4−), 4.44 eV for Ge on O (2−), 4.87 eV for O on Ca (2−), 6.44 eV for Ca on O (2−), 3.33 eV for interstitial O (−, spin 1/2), 7.41 eV for O on Ge (2−), 3.98 eV for the Ca vacancy (−, spin 1/2), 5.02 eV for Ge on O (−, spin 1/2), 6.50 eV for O on Ca (−, spin 1/2), 6.95 eV for Ca on O (−, spin 1/2) and 9.55 eV for O on Ge (−, spin 1/2). Where a defect costs more at a greater charge, by these energies it never takes that charge with the Fermi level in the gap. Ca on Ge (2−) has 4 O at 2.17 Å, where Ge had 4 O at 1.78 Å.", "HSE06 often falls short in a gap this wide. DD-RSH-CAM, a hybrid whose exact exchange follows the crystal's screening in r²SCAN, puts the band edges 6.4 eV apart, by our DFT code and without spin–orbit coupling. In oxides that is often 0.5 eV or more too wide. With its edges in place of HSE06's, the same defects would give a p-type limit of 3.20 eV and an n-type limit of 0.77 eV. In our tests on four oxides and nitrides, published n-type limits lay within about 0.2 eV of DD-RSH-CAM's, and three p-type ones between the two hybrids'.", "O on Ca (4+), O on Ca (3+) and O on Ge (4+) are left out, since each doesn't hold that charge here, and takes electrons from the valence band or from distant atoms. Ca on O (3−) is left out, since it doesn't hold that charge here, and gives electrons to the conduction band or to distant atoms. Whether a defect holds a charge was tested only in PBEsol or r²SCAN, so a state that is left out might be held with the Fermi level between r²SCAN's band edge and HSE06's. The n-type limit lies beyond r²SCAN's own band edge, so such a state could pin the Fermi level sooner. One of the runs for O on Ca (4−) gave no usable energy, so a cheaper form may have been missed. A hole or an electron in a wide orbital that is made of a band's own states is taken to move with that band's edge from r²SCAN to HSE06. The formation energies above include that change, which is 0.81 eV for the Ca vacancy (−, spin 1/2)."]}, "run_times": {"this_property": ["Our DFT code, r²SCAN single point (80 atoms, 16 k-points): 16 s on 16 vCPUs (AMD EPYC).", "Our DFT code, HSE06 single point (80 atoms, 4 k-points): 3.2 min on 32 vCPUs (AMD EPYC).", "Our DFT code, r²SCAN single point with band energies (80 atoms, 3×3×3 k-mesh, bands at 4 k-points): 24 s on 16 vCPUs (AMD EPYC).", "Our DFT code, r²SCAN DFPT Γ-point phonons, permittivity and Born charges with their ground state (80 atoms, 16 k-points, further k-points of its own for the field's response): 5.7 min on 16 vCPUs (AMD EPYC).", "pydefect, finite-size charge corrections, 204 runs: 1 to 3 s each on 4 vCPUs, summing to 7.0 min.", "Our DFT code, r²SCAN DFPT permittivity and Born charges with their ground state (80 atoms, 16 k-points, further k-points of its own for the field's response): 51 s on 16 vCPUs (AMD EPYC).", "Our DFT code, RPA@r²SCAN dielectric matrix at one q-point with its ground state (80 atoms, 1 k-point, 4,042 empty bands, 100 eV screening cutoff): 6.8 min on 16 vCPUs (AMD EPYC).", "Our DFT code, DD-RSH-CAM single point (80 atoms, 4 k-points): 4.2 min on 32 vCPUs (AMD EPYC).", "Its runs, timed or not, include those on the perfect crystal, and any on an element, but not those behind its hull of competing phases."]}}